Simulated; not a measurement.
{"formula": "Hf2IrZn", "space_group": "P2_1/m", "property": "relaxed structure and formation energy", "method": {"name": "r²SCAN", "program": "dft", "known_error": "On alloys and other crystals with few anions or none in our tests, it missed measured formation enthalpies by 0.05 eV per atom and volumes by 1.5% on average. Its competing phases and elements may have used any of our builds. Put on one zero, their energies agreed within 0.13 meV per atom in nine of ten, but about one magnetic run in fifty ended in another state."}, "notes": ["A learned potential took the relaxation's first steps, and DFT finished it. No distortion of lower symmetry was looked for, except any that an order of spins or orbitals brings, so the crystal may be unstable against one.", "The values with spin–orbit coupling rest on a further run, with no atom moved. All the others leave it out.", "The hull is built from a list of measured and predicted phases of these elements, in the same method. Most of those were relaxed by a learned potential and then loosely by DFT, which in a few left the potential's cell as it was.", "In our tests the cohesive energies of 22 transition metals missed by 0.4 eV per atom on average, and a compound carries its elements' errors in proportion.", "The states at the Fermi level are averaged over about 0.1 eV.", "A label such as Hf1 counts that element's sites, in the structure's order.", "The formation energy is relative to hcp Hf, fcc Ir and hcp Zn.", "Our list of phases has no other structure of this formula, so none was compared."], "values": {"formation_energy_eV_per_atom": -0.692, "energy_above_hull_meV_per_atom": 0, "cohesive_energy_eV_per_atom": 6.02, "band_gap_eV": 0.0, "states_at_fermi_level_per_eV_per_atom": 0.43, "unenhanced_sommerfeld_coefficient_mJ_per_K2_per_mol_of_atoms": 1.01, "density_g_per_cm3": 14.02, "volume_Å3_per_atom": 18.19, "magnetic_order": "none", "formation_energy_with_spin_orbit_eV_per_atom": -0.7, "band_gap_with_spin_orbit_eV": 0.0, "states_at_fermi_level_with_spin_orbit_per_eV_per_atom": 0.42, "dimensions_of_bonding": 3, "is_polar": false, "nearest_neighbours_Å": {"Hf–Ir": 2.66, "Ir–Zn": 2.76}, "neighbours": {"Hf1": "4 Ir (1 at 2.75, 2 at 2.77 and 1 at 2.98 Å), 3 Zn (2 at 2.83 and 1 at 2.84 Å) and 6 Hf at 3.16 to 3.52 Å", "Hf2": "3 Ir (1 at 2.66 and 2 at 2.76 Å), 4 Zn (1 at 2.83, 2 at 2.84 and 1 at 2.87 Å) and 6 Hf at 3.16 to 3.51 Å", "Ir": "7 Hf at 2.66 to 2.98 Å and 3 Zn (2 at 2.76 and 1 at 3.25 Å)", "Zn": "3 Ir (2 at 2.76 and 1 at 3.25 Å) and 7 Hf (3 at 2.83, 3 at 2.84 and 1 at 2.87 Å)"}, "lowest_mixture_of_other_formulas": [{"formula": "Hf2Ir", "space_group": "Pnma", "share_of_atoms": 0.5, "formation_energy_eV_per_atom": -0.812, "structure_is_from": "OQMD"}, {"formula": "HfZn2", "space_group": "Fd-3m", "share_of_atoms": 0.25, "formation_energy_eV_per_atom": -0.288, "structure_is_from": "the Materials Project"}, {"formula": "HfIrZn", "space_group": "Cmcm", "share_of_atoms": 0.25, "formation_energy_eV_per_atom": -0.824, "structure_is_from": "OQMD"}], "energy_above_that_mixture_meV_per_atom": -8}, "structure": {"cell": {"a": 5.543, "b": 4.335, "c": 6.661, "beta": 114.58}, "sites": [["Hf", "2e", 0.1927, 0.25, 0.4186], ["Hf", "2e", 0.2374, 0.25, 0.9076], ["Ir", "2e", 0.6534, 0.25, 0.2977], ["Zn", "2e", 0.6854, 0.25, 0.7965]], "relaxed_in": "r²SCAN", "before_relaxation": {"source": "a guess, made by putting other elements into another crystal's structure, and relaxing or resizing it with learned potentials", "space_group": "P2_1/m", "cell": {"a": 5.472, "b": 4.282, "c": 6.647, "beta": 111.75}, "sites": [["Hf", "2e", 0.192, 0.25, 0.4235], ["Hf", "2e", 0.2332, 0.25, 0.9157], ["Ir", "2e", 0.6563, 0.25, 0.2968], ["Zn", "2e", 0.6766, 0.25, 0.7855]]}}, "notes_on_the_results": {"notes": ["The relaxed crystal is itself among the listed phases, one built by analogy with a form of Zr₂IrZn.", "No lower state came from starting with parallel spins."]}, "run_times": {"relaxation_and_ground_state": ["The learned potential PET-MAD, first guess at the structure, which DFT may not use (8 atoms): 27 s on 4 vCPUs (AMD EPYC).", "r²SCAN single point, 4 runs (8 atoms): from 18 s (216 k-points, light settings) to 32 s (216 k-points, spin-polarised, light settings) on 4 vCPUs (AMD EPYC), summing to 96 s.", "r²SCAN single point (8 atoms, 576 k-points): 16 s on 16 vCPUs (AMD EPYC).", "r²SCAN relaxation (8 atoms, 270 k-points, 7 steps): 24 s on 16 vCPUs (AMD EPYC).", "r²SCAN single point with band energies (8 atoms, 300 k-points, bands at 428 k-points): 14 s on 16 vCPUs (AMD EPYC).", "r²SCAN single point with density of states (8 atoms, 150 k-points, 1,200-point k-mesh for the density of states): 15 s on 16 vCPUs (AMD EPYC).", "r²SCAN+SOC single point with density of states (8 atoms, 150 k-points, 1,200-point k-mesh for the density of states): 48 s on 16 vCPUs (AMD EPYC).", "Together these used 39 vCPU-minutes."]}}